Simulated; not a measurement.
{"material": "amorphous La₀.₆Mg₀.₄O₁.₃ on 4H-SiC", "family": "amorphous insulators on GaN and silicon carbide", "design": {"channel": "4H-SiC", "host": "La", "guest": "Mg", "share": 0.4, "nitrogen": 0}, "what": "one periodic stack of amorphous La₀.₆Mg₀.₄O₁.₃ and 4H-SiC(0001), with two interfaces", "formula": "La24Mg16C120H24O64Si120", "method": "Quenched from the melt with the learned potential PET-MAD, and partly relaxed in r²SCAN with the channel's inner planes held. The barriers use this stack's line-up, HSE06 edges for the channel, and dielectric-dependent PBE0 edges for the vibrating glass. The channel is two mirrored halves, whose backs are capped with hydrogen and face each other across a gap.", "check_against_measurements": {"summary": "Barriers for holes were compared with 18 photoemission values from three groups, mostly of simple oxides on GaN. A change of insulator within one group's values was 0.63 eV off, against 1.03 eV for predicting no change, but among the metal oxides alone it was hardly better than predicting no change. Barriers for electrons failed the same check (1.6 eV off, no better than no change), and oxynitrides, the interface's own dipole and the other properties are unchecked.", "properties": {"barrier for holes": {"bar": "missed, with an error in a change of 0.63 eV, where 0.5 was allowed and predicting no change gives 1.03", "least_change_taken_as_resolved": "0.65 eV"}}, "failed": {"barrier for electrons": "an error in a change of 1.63 eV, against a bar of 0.50 and 1.60 for predicting no change"}}, "known_limit": "Against 12 measured cases on GaN and SiC, ten of this method's conduction edges were within about 0.8 eV, as often high as low. MgO's was about 3 eV too low, and that of an oxide of Al and Ti 1.5 eV too high. So a change in the barrier for electrons between insulators was no better than predicting none.", "caveats": ["By our own rule, a cell is partly crystallised if its cations' strongest Bragg peak is over half a perfect crystal's. Glassy ones have 0.15 to 0.4 of it, and some lie between.", "The hybrid's gaps of these glasses can miss those of real films by about 2 eV either way. Silica's is 9.9 eV against a measured 8.9 (Afanas'ev and Stesmans, 2000), and MgO's barriers on GaN are 2.3 eV for holes and 0.1 for electrons, against a measured 1.2 and 2.8 (Supardan and colleagues, 2019)."], "quench_ps": 13.8, "partly_crystallised": false, "strongest_bragg_peak_of_the_cations": 0.228, "barriers_ev": {"electrons": -0.39, "holes": 2.572}, "r2scan_gap_at_one_k_point_ev": 2.242, "largest_force_left_ev_angstrom": 0.123, "structure_from_learned_potential": {"lattice_angstrom": [[9.228, 5.328, 0.0], [-9.228, 5.328, 0.0], [0.0, 0.0, 45.858]], "sites_fractional": [["Si", 0.9982, 0.4918, 0.5969], ["Si", 0.1658, 0.8333, 0.5978], ["Si", 0.9953, 0.9996, 0.5978], ["Si", 0.1616, 0.3277, 0.597], ["Si", 0.3323, 0.6682, 0.5984], ["Si", 0.3272, 0.162, 0.5997], ["Si", 0.4954, 0.4976, 0.5993], ["Si", 0.6632, 0.8338, 0.5997], ["Si", 0.499, 0.0029, 0.596], ["Si", 0.6666, 0.3374, 0.5983], ["Si", 0.8361, 0.6683, 0.5975], ["Si", 0.828, 0.1633, 0.597], ["C", 0.1645, 0.6648, 0.5846], ["C", 0.3302, 0.9994, 0.5839], ["C", 0.1642, 0.1633, 0.5841], ["C", 0.3308, 0.4995, 0.5847], ["C", 0.4986, 0.8332, 0.5842], ["C", 0.4955, 0.3315, 0.5853], ["C", 0.6647, 0.6657, 0.586], ["C", 0.8282, 0.9964, 0.5839], ["C", 0.6654, 0.1702, 0.5835], ["C", 0.8342, 0.5007, 0.584], ["C", 0.9999, 0.8348, 0.5839], ["C", 0.9967, 0.3281, 0.5829], ["Si", 0.1665, 0.6665, 0.543], ["Si", 0.3324, 0.0001, 0.5428], ["Si", 0.1665, 0.1659, 0.5429], ["Si", 0.3331, 0.5, 0.5431], ["Si", 0.5, 0.8331, 0.5429], ["Si", 0.4988, 0.3328, 0.5435], ["Si", 0.6661, 0.6666, 0.5435], ["Si", 0.8321, 0.999, 0.5429], ["Si", 0.6667, 0.1678, 0.5426], ["Si", 0.8334, 0.5, 0.5428], ["Si", 0.0001, 0.8337, 0.5427], ["Si", 0.9994, 0.3324, 0.5423], ["C", 0.1667, 0.5, 0.5291], ["C", 0.3333, 0.8333, 0.5291], ["C", 0.1667, 1.0, 0.5291], ["C", 0.3333, 0.3333, 0.5291], ["C", 0.5, 0.6667, 0.5291], ["C", 0.5, 0.1667, 0.5291], ["C", 0.6667, 0.5, 0.5291], ["C", 0.8333, 0.8333, 0.5291], ["C", 0.6667, 1.0, 0.5291], ["C", 0.8333, 0.3333, 0.5291], ["C", 0.0, 0.6667, 0.5291], ["C", 0.0, 0.1667, 0.5291], ["Si", 0.1667, 0.5, 0.4878], ["Si", 0.3333, 0.8333, 0.4878], ["Si", 0.1667, 1.0, 0.4878], ["Si", 0.3333, 0.3333, 0.4878], ["Si", 0.5, 0.6667, 0.4878], ["Si", 0.5, 0.1667, 0.4878], ["Si", 0.6667, 0.5, 0.4878], ["Si", 0.8333, 0.8333, 0.4878], ["Si", 0.6667, 1.0, 0.4878], ["Si", 0.8333, 0.3333, 0.4878], ["Si", 0.0, 0.6667, 0.4878], ["Si", 0.0, 0.1667, 0.4878], ["C", 0.1667, 0.6667, 0.474], ["C", 0.3333, 0.0, 0.474], ["C", 0.1667, 0.1667, 0.474], ["C", 0.3333, 0.5, 0.474], ["C", 0.5, 0.8333, 0.474], ["C", 0.5, 0.3333, 0.474], ["C", 0.6667, 0.6667, 0.474], ["C", 0.8333, 0.0, 0.474], ["C", 0.6667, 0.1667, 0.474], ["C", 0.8333, 0.5, 0.474], ["C", 0.0, 0.8333, 0.474], ["C", 0.0, 0.3333, 0.474], ["Si", 0.1667, 0.6667, 0.4329], ["Si", 0.3333, 0.0, 0.4329], ["Si", 0.1667, 0.1667, 0.4329], ["Si", 0.3333, 0.5, 0.4329], ["Si", 0.5, 0.8333, 0.4329], ["Si", 0.5, 0.3333, 0.4329], ["Si", 0.6667, 0.6667, 0.4329], ["Si", 0.8333, 0.0, 0.4329], ["Si", 0.6667, 0.1667, 0.4329], ["Si", 0.8333, 0.5, 0.4329], ["Si", 0.0, 0.8333, 0.4329], ["Si", 0.0, 0.3333, 0.4329], ["C", 1.0, 0.5, 0.4193], ["C", 0.1667, 0.8333, 0.4193], ["C", 0.0, 0.0, 0.4193], ["C", 0.1667, 0.3333, 0.4193], ["C", 0.3333, 0.6667, 0.4193], ["C", 0.3333, 0.1667, 0.4193], ["C", 0.5, 0.5, 0.4193], ["C", 0.6667, 0.8333, 0.4193], ["C", 0.5, 1.0, 0.4193], ["C", 0.6667, 0.3333, 0.4193], ["C", 0.8333, 0.6667, 0.4193], ["C", 0.8333, 0.1667, 0.4193], ["Si", 1.0, 0.5, 0.378], ["Si", 0.1667, 0.8333, 0.378], ["Si", 0.0, 0.0, 0.378], ["Si", 0.1667, 0.3333, 0.378], ["Si", 0.3333, 0.6667, 0.378], ["Si", 0.3333, 0.1667, 0.378], ["Si", 0.5, 0.5, 0.378], ["Si", 0.6667, 0.8333, 0.378], ["Si", 0.5, 1.0, 0.378], ["Si", 0.6667, 0.3333, 0.378], ["Si", 0.8333, 0.6667, 0.378], ["Si", 0.8333, 0.1667, 0.378], ["C", 0.1667, 0.6667, 0.3642], ["C", 0.3333, 0.0, 0.3642], ["C", 0.1667, 0.1667, 0.3642], ["C", 0.3333, 0.5, 0.3642], ["C", 0.5, 0.8333, 0.3642], ["C", 0.5, 0.3333, 0.3642], ["C", 0.6667, 0.6667, 0.3642], ["C", 0.8333, 0.0, 0.3642], ["C", 0.6667, 0.1667, 0.3642], ["C", 0.8333, 0.5, 0.3642], ["C", 0.0, 0.8333, 0.3642], ["C", 0.0, 0.3333, 0.3642], ["H", 0.1667, 0.6667, 0.3409], ["H", 0.3333, 0.0, 0.3409], ["H", 0.1667, 0.1667, 0.3409], ["H", 0.3333, 0.5, 0.3409], ["H", 0.5, 0.8333, 0.3409], ["H", 0.5, 0.3333, 0.3409], ["H", 0.6667, 0.6667, 0.3409], ["H", 0.8333, 0.0, 0.3409], ["H", 0.6667, 0.1667, 0.3409], ["H", 0.8333, 0.5, 0.3409], ["H", 0.0, 0.8333, 0.3409], ["H", 0.0, 0.3333, 0.3409], ["Si", 0.01, 0.5105, 0.0009], ["Si", 0.1699, 0.8369, 0.9996], ["Si", 1.0, 0.0024, 0.0001], ["Si", 0.1683, 0.34, 0.9991], ["Si", 0.3388, 0.677, 0.9992], ["Si", 0.3249, 0.1666, 0.0002], ["Si", 0.5034, 0.5009, 0.9988], ["Si", 0.67, 0.8321, 0.9998], ["Si", 0.5021, 0.0153, 0.0006], ["Si", 0.6793, 0.3422, 0.0012], ["Si", 0.8402, 0.671, 0.0005], ["Si", 0.8327, 0.1652, 0.9987], ["C", 0.1748, 0.6744, 0.0145], ["C", 0.3321, 0.0044, 0.014], ["C", 0.164, 0.172, 0.0139], ["C", 0.338, 0.5062, 0.0122], ["C", 0.5053, 0.8428, 0.0122], ["C", 0.5017, 0.3336, 0.0121], ["C", 0.6683, 0.6655, 0.0135], ["C", 0.8331, 0.0001, 0.0134], ["C", 0.6722, 0.1728, 0.0143], ["C", 0.8414, 0.5073, 0.0148], ["C", 0.0041, 0.838, 0.0139], ["C", 0.0004, 0.3356, 0.0127], ["Si", 0.1683, 0.6682, 0.0552], ["Si", 0.3328, 0.0005, 0.055], ["Si", 0.1659, 0.1676, 0.0549], ["Si", 0.3341, 0.5011, 0.0543], ["Si", 0.5008, 0.8351, 0.0544], ["Si", 0.5002, 0.3334, 0.0544], ["Si", 0.6667, 0.6662, 0.0548], ["Si", 0.8332, 0.0, 0.0547], ["Si", 0.6679, 0.1676, 0.0552], ["Si", 0.8348, 0.5013, 0.0554], ["Si", 0.0008, 0.8341, 0.0549], ["Si", 0.9998, 0.3332, 0.0544], ["C", 0.1667, 0.5, 0.0685], ["C", 0.3333, 0.8333, 0.0685], ["C", 0.1667, 1.0, 0.0685], ["C", 0.3333, 0.3333, 0.0685], ["C", 0.5, 0.6667, 0.0685], ["C", 0.5, 0.1667, 0.0685], ["C", 0.6667, 0.5, 0.0685], ["C", 0.8333, 0.8333, 0.0685], ["C", 0.6667, 1.0, 0.0685], ["C", 0.8333, 0.3333, 0.0685], ["C", 0.0, 0.6667, 0.0685], ["C", 0.0, 0.1667, 0.0685], ["Si", 0.1667, 0.5, 0.1098], ["Si", 0.3333, 0.8333, 0.1098], ["Si", 0.1667, 1.0, 0.1098], ["Si", 0.3333, 0.3333, 0.1098], ["Si", 0.5, 0.6667, 0.1098], ["Si", 0.5, 0.1667, 0.1098], ["Si", 0.6667, 0.5, 0.1098], ["Si", 0.8333, 0.8333, 0.1098], ["Si", 0.6667, 1.0, 0.1098], ["Si", 0.8333, 0.3333, 0.1098], ["Si", 0.0, 0.6667, 0.1098], ["Si", 0.0, 0.1667, 0.1098], ["C", 0.1667, 0.6667, 0.1236], ["C", 0.3333, 0.0, 0.1236], ["C", 0.1667, 0.1667, 0.1236], ["C", 0.3333, 0.5, 0.1236], ["C", 0.5, 0.8333, 0.1236], ["C", 0.5, 0.3333, 0.1236], ["C", 0.6667, 0.6667, 0.1236], ["C", 0.8333, 0.0, 0.1236], ["C", 0.6667, 0.1667, 0.1236], ["C", 0.8333, 0.5, 0.1236], ["C", 0.0, 0.8333, 0.1236], ["C", 0.0, 0.3333, 0.1236], ["Si", 0.1667, 0.6667, 0.1647], ["Si", 0.3333, 0.0, 0.1647], ["Si", 0.1667, 0.1667, 0.1647], ["Si", 0.3333, 0.5, 0.1647], ["Si", 0.5, 0.8333, 0.1647], ["Si", 0.5, 0.3333, 0.1647], ["Si", 0.6667, 0.6667, 0.1647], ["Si", 0.8333, 0.0, 0.1647], ["Si", 0.6667, 0.1667, 0.1647], ["Si", 0.8333, 0.5, 0.1647], ["Si", 0.0, 0.8333, 0.1647], ["Si", 0.0, 0.3333, 0.1647], ["C", 1.0, 0.5, 0.1783], ["C", 0.1667, 0.8333, 0.1783], ["C", 0.0, 0.0, 0.1783], ["C", 0.1667, 0.3333, 0.1783], ["C", 0.3333, 0.6667, 0.1783], ["C", 0.3333, 0.1667, 0.1783], ["C", 0.5, 0.5, 0.1783], ["C", 0.6667, 0.8333, 0.1783], ["C", 0.5, 1.0, 0.1783], ["C", 0.6667, 0.3333, 0.1783], ["C", 0.8333, 0.6667, 0.1783], ["C", 0.8333, 0.1667, 0.1783], ["Si", 1.0, 0.5, 0.2196], ["Si", 0.1667, 0.8333, 0.2196], ["Si", 0.0, 0.0, 0.2196], ["Si", 0.1667, 0.3333, 0.2196], ["Si", 0.3333, 0.6667, 0.2196], ["Si", 0.3333, 0.1667, 0.2196], ["Si", 0.5, 0.5, 0.2196], ["Si", 0.6667, 0.8333, 0.2196], ["Si", 0.5, 1.0, 0.2196], ["Si", 0.6667, 0.3333, 0.2196], ["Si", 0.8333, 0.6667, 0.2196], ["Si", 0.8333, 0.1667, 0.2196], ["C", 0.1667, 0.6667, 0.2334], ["C", 0.3333, 0.0, 0.2334], ["C", 0.1667, 0.1667, 0.2334], ["C", 0.3333, 0.5, 0.2334], ["C", 0.5, 0.8333, 0.2334], ["C", 0.5, 0.3333, 0.2334], ["C", 0.6667, 0.6667, 0.2334], ["C", 0.8333, 0.0, 0.2334], ["C", 0.6667, 0.1667, 0.2334], ["C", 0.8333, 0.5, 0.2334], ["C", 0.0, 0.8333, 0.2334], ["C", 0.0, 0.3333, 0.2334], ["H", 0.1667, 0.6667, 0.2567], ["H", 0.3333, 0.0, 0.2567], ["H", 0.1667, 0.1667, 0.2567], ["H", 0.3333, 0.5, 0.2567], ["H", 0.5, 0.8333, 0.2567], ["H", 0.5, 0.3333, 0.2567], ["H", 0.6667, 0.6667, 0.2567], ["H", 0.8333, 0.0, 0.2567], ["H", 0.6667, 0.1667, 0.2567], ["H", 0.8333, 0.5, 0.2567], ["H", 0.0, 0.8333, 0.2567], ["H", 0.0, 0.3333, 0.2567], ["O", 0.2616, 0.3851, 0.8462], ["La", 0.1102, 0.4792, 0.8674], ["La", 0.8779, 0.8767, 0.873], ["O", 0.7035, 0.3581, 0.9658], ["Mg", 0.4272, 0.4332, 0.8177], ["O", 0.6572, 0.8419, 0.6362], ["O", 0.7412, 0.6273, 0.747], ["O", 0.6227, 0.3758, 0.6993], ["O", 0.6257, 0.9737, 0.7501], ["Mg", 0.0535, 0.2825, 0.7137], ["O", 0.3506, 0.2489, 0.8994], ["O", 0.0333, 0.5328, 0.9661], ["O", 0.4851, 0.4973, 0.6357], ["O", 0.2499, 0.7239, 0.8468], ["Mg", 0.8176, 0.4249, 0.8067], ["La", 0.4839, 0.7584, 0.861], ["O", 0.7595, 0.2515, 0.7834], ["La", 0.1507, 0.0954, 0.7592], ["O", 0.8751, 0.6998, 0.8419], ["O", 0.4944, 0.1837, 0.7486], ["O", 0.9861, 1.0, 0.6335], ["La", 0.2971, 0.0029, 0.8802], ["O", 0.6758, 0.2664, 0.9005], ["La", 0.7173, 0.6852, 0.8017], ["Mg", 0.325, 0.5483, 0.7175], ["O", 0.8266, 0.1589, 0.6322], ["O", 0.6666, 0.8123, 0.964], ["O", 0.3459, 0.6876, 0.9627], ["O", 0.4921, 0.9636, 0.6906], ["La", 0.7217, 0.4949, 0.8689], ["O", 0.1202, 0.0012, 0.8453], ["Mg", 0.1991, 0.7061, 0.9368], ["O", 0.8527, 0.6717, 0.6334], ["O", 0.7552, 0.6713, 0.9036], ["O", 0.8447, 0.8524, 0.687], ["Mg", 0.4873, 0.8534, 0.6538], ["La", 0.8051, 0.0536, 0.7905], ["O", 0.6298, 0.4163, 0.8132], ["O", 0.8681, 0.403, 0.8471], ["O", 0.5482, 0.5655, 0.8523], ["O", 0.9708, 0.2431, 0.8951], ["La", 0.0853, 0.4154, 0.7732], ["La", 0.1108, 0.1683, 0.9275], ["O", 0.5027, 0.0609, 0.8468], ["La", 0.7441, 0.1569, 0.865], ["O", 0.0093, 0.2319, 0.8119], ["La", 0.7307, 0.2208, 0.7299], ["La", 0.5737, 0.9245, 0.9355], ["O", 0.9872, 0.5839, 0.7868], ["O", 0.9654, 0.175, 0.7511], ["O", 0.8976, 0.1648, 0.6878], ["Mg", 0.0094, 0.8396, 0.9451], ["Mg", 0.0063, 0.6415, 0.6484], ["O", 0.3401, 0.6736, 0.6346], ["La", 0.9793, 0.7093, 0.7423], ["La", 0.5022, 0.2479, 0.9381], ["O", 0.1762, 0.3524, 0.9628], ["La", 0.6771, 0.5792, 0.6695], ["O", 0.5054, 0.4993, 0.9616], ["La", 0.1126, 0.7891, 0.819], ["La", 0.4829, 0.1564, 0.8002], ["O", 0.0706, 0.9452, 0.9076], ["La", 0.5119, 0.1771, 0.6644], ["Mg", 0.3446, 0.5224, 0.9442], ["O", 0.1678, 0.8331, 0.964], ["O", 0.3577, 0.5633, 0.9021], ["Mg", 0.6867, 0.6593, 0.9434], ["O", 0.8229, 0.1526, 0.963], ["O", 0.2498, 0.9365, 0.781], ["O", 0.9976, 0.998, 0.9644], ["O", 0.9986, 0.4773, 0.6328], ["O", 0.4999, 0.0087, 0.6313], ["La", 0.091, 0.9386, 0.6701], ["O", 0.3172, 0.1464, 0.6357], ["O", 0.5239, 0.617, 0.707], ["Mg", 0.3055, 0.4901, 0.651], ["O", 0.3609, 0.8737, 0.9096], ["O", 0.1582, 0.8266, 0.6338], ["O", 0.1553, 0.3236, 0.6324], ["O", 0.3096, 0.2353, 0.7991], ["Mg", 0.1548, 0.1922, 0.8295], ["Mg", 0.3861, 0.4273, 0.8793], ["O", 0.1629, 0.955, 0.7213], ["O", 0.0073, 0.6752, 0.6899], ["O", 0.676, 0.9316, 0.8892], ["O", 0.2402, 0.6602, 0.734], ["O", 0.3012, 0.1635, 0.9648], ["O", 0.7102, 0.8781, 0.8297], ["O", 0.6679, 0.352, 0.634], ["O", 0.8472, 0.6771, 0.9649], ["O", 0.1769, 0.4555, 0.6856], ["La", 0.893, 0.3647, 0.9334], ["O", 0.2465, 0.3578, 0.7378], ["Mg", 0.0934, 0.5631, 0.7027], ["Mg", 0.989, 0.309, 0.6539], ["La", 0.719, 0.8357, 0.727], ["O", 0.4897, 0.5627, 0.7836], ["O", 0.9642, 0.4169, 0.7305], ["Mg", 0.8295, 0.005, 0.6568], ["La", 0.3759, 0.9158, 0.7355], ["La", 0.5101, 0.4218, 0.7426], ["O", 0.9147, 0.8909, 0.7707], ["O", 0.0602, 0.5699, 0.9069], ["O", 0.5026, 0.0469, 0.9655]]}, "structure_after_r2scan": {"lattice_angstrom": [[9.228, 5.328, 0.0], [-9.228, 5.328, 0.0], [0.0, 0.0, 45.858]], "sites_fractional": [["Si", 0.9974, 0.49, 0.5967], ["Si", 0.1653, 0.832, 0.5976], ["Si", 0.9954, 0.9988, 0.5974], ["Si", 0.1609, 0.3262, 0.5965], ["Si", 0.3314, 0.6669, 0.5983], ["Si", 0.3267, 0.1607, 0.5994], ["Si", 0.4942, 0.4958, 0.5986], ["Si", 0.6628, 0.8315, 0.5991], ["Si", 0.4976, 0.0002, 0.5959], ["Si", 0.6657, 0.3358, 0.598], ["Si", 0.8358, 0.6668, 0.5973], ["Si", 0.8261, 0.1607, 0.5965], ["C", 0.1638, 0.6634, 0.5846], ["C", 0.3297, 0.9979, 0.5838], ["C", 0.1641, 0.1625, 0.5839], ["C", 0.3298, 0.4984, 0.5845], ["C", 0.498, 0.8316, 0.584], ["C", 0.4949, 0.3301, 0.5851], ["C", 0.6645, 0.664, 0.5857], ["C", 0.828, 0.9949, 0.5836], ["C", 0.6638, 0.1681, 0.5834], ["C", 0.8337, 0.4992, 0.5839], ["C", 0.9995, 0.8338, 0.5838], ["C", 0.9956, 0.3265, 0.5827], ["Si", 0.1663, 0.6662, 0.543], ["Si", 0.3322, 0.9998, 0.5428], ["Si", 0.1665, 0.1656, 0.5428], ["Si", 0.3328, 0.4999, 0.543], ["Si", 0.4998, 0.8327, 0.5428], ["Si", 0.4986, 0.3323, 0.5434], ["Si", 0.6662, 0.6663, 0.5434], ["Si", 0.8321, 0.9986, 0.5427], ["Si", 0.6663, 0.1674, 0.5426], ["Si", 0.8334, 0.4997, 0.5427], ["Si", 0.0001, 0.8337, 0.5428], ["Si", 0.999, 0.332, 0.5422], ["C", 0.1667, 0.5, 0.5291], ["C", 0.3333, 0.8333, 0.5291], ["C", 0.1667, 1.0, 0.5291], ["C", 0.3333, 0.3333, 0.5291], ["C", 0.5, 0.6667, 0.5291], ["C", 0.5, 0.1667, 0.5291], ["C", 0.6667, 0.5, 0.5291], ["C", 0.8333, 0.8333, 0.5291], ["C", 0.6667, 1.0, 0.5291], ["C", 0.8333, 0.3333, 0.5291], ["C", 0.0, 0.6667, 0.5291], ["C", 0.0, 0.1667, 0.5291], ["Si", 0.1667, 0.5, 0.4878], ["Si", 0.3333, 0.8333, 0.4878], ["Si", 0.1667, 1.0, 0.4878], ["Si", 0.3333, 0.3333, 0.4878], ["Si", 0.5, 0.6667, 0.4878], ["Si", 0.5, 0.1667, 0.4878], ["Si", 0.6667, 0.5, 0.4878], ["Si", 0.8333, 0.8333, 0.4878], ["Si", 0.6667, 1.0, 0.4878], ["Si", 0.8333, 0.3333, 0.4878], ["Si", 0.0, 0.6667, 0.4878], ["Si", 0.0, 0.1667, 0.4878], ["C", 0.1667, 0.6667, 0.474], ["C", 0.3333, 0.0, 0.474], ["C", 0.1667, 0.1667, 0.474], ["C", 0.3333, 0.5, 0.474], ["C", 0.5, 0.8333, 0.474], ["C", 0.5, 0.3333, 0.474], ["C", 0.6667, 0.6667, 0.474], ["C", 0.8333, 0.0, 0.474], ["C", 0.6667, 0.1667, 0.474], ["C", 0.8333, 0.5, 0.474], ["C", 0.0, 0.8333, 0.474], ["C", 0.0, 0.3333, 0.474], ["Si", 0.1667, 0.6667, 0.4329], ["Si", 0.3333, 0.0, 0.4329], ["Si", 0.1667, 0.1667, 0.4329], ["Si", 0.3333, 0.5, 0.4329], ["Si", 0.5, 0.8333, 0.4329], ["Si", 0.5, 0.3333, 0.4329], ["Si", 0.6667, 0.6667, 0.4329], ["Si", 0.8333, 0.0, 0.4329], ["Si", 0.6667, 0.1667, 0.4329], ["Si", 0.8333, 0.5, 0.4329], ["Si", 0.0, 0.8333, 0.4329], ["Si", 0.0, 0.3333, 0.4329], ["C", 1.0, 0.5, 0.4193], ["C", 0.1667, 0.8333, 0.4193], ["C", 0.0, 0.0, 0.4193], ["C", 0.1667, 0.3333, 0.4193], ["C", 0.3333, 0.6667, 0.4193], ["C", 0.3333, 0.1667, 0.4193], ["C", 0.5, 0.5, 0.4193], ["C", 0.6667, 0.8333, 0.4193], ["C", 0.5, 1.0, 0.4193], ["C", 0.6667, 0.3333, 0.4193], ["C", 0.8333, 0.6667, 0.4193], ["C", 0.8333, 0.1667, 0.4193], ["Si", 1.0, 0.5, 0.378], ["Si", 0.1667, 0.8333, 0.378], ["Si", 0.0, 0.0, 0.378], ["Si", 0.1667, 0.3333, 0.378], ["Si", 0.3333, 0.6667, 0.378], ["Si", 0.3333, 0.1667, 0.378], ["Si", 0.5, 0.5, 0.378], ["Si", 0.6667, 0.8333, 0.378], ["Si", 0.5, 1.0, 0.378], ["Si", 0.6667, 0.3333, 0.378], ["Si", 0.8333, 0.6667, 0.378], ["Si", 0.8333, 0.1667, 0.378], ["C", 0.1667, 0.6667, 0.3642], ["C", 0.3333, 0.0, 0.3642], ["C", 0.1667, 0.1667, 0.3642], ["C", 0.3333, 0.5, 0.3642], ["C", 0.5, 0.8333, 0.3642], ["C", 0.5, 0.3333, 0.3642], ["C", 0.6667, 0.6667, 0.3642], ["C", 0.8333, 0.0, 0.3642], ["C", 0.6667, 0.1667, 0.3642], ["C", 0.8333, 0.5, 0.3642], ["C", 0.0, 0.8333, 0.3642], ["C", 0.0, 0.3333, 0.3642], ["H", 0.1667, 0.6667, 0.3409], ["H", 0.3333, 0.0, 0.3409], ["H", 0.1667, 0.1667, 0.3409], ["H", 0.3333, 0.5, 0.3409], ["H", 0.5, 0.8333, 0.3409], ["H", 0.5, 0.3333, 0.3409], ["H", 0.6667, 0.6667, 0.3409], ["H", 0.8333, 0.0, 0.3409], ["H", 0.6667, 0.1667, 0.3409], ["H", 0.8333, 0.5, 0.3409], ["H", 0.0, 0.8333, 0.3409], ["H", 0.0, 0.3333, 0.3409], ["Si", 0.0087, 0.5079, 0.0008], ["Si", 0.17, 0.8339, 0.9998], ["Si", 0.9994, 0.9996, 0.0003], ["Si", 0.1662, 0.3365, 0.999], ["Si", 0.3377, 0.6731, 0.9991], ["Si", 0.3247, 0.1638, 0.0002], ["Si", 0.5032, 0.4983, 0.999], ["Si", 0.6697, 0.8295, 0.9996], ["Si", 0.5014, 0.0131, 0.0006], ["Si", 0.681, 0.3402, 0.0014], ["Si", 0.8391, 0.6685, 0.0008], ["Si", 0.831, 0.161, 0.9993], ["C", 0.1741, 0.6713, 0.0145], ["C", 0.3317, 0.002, 0.0141], ["C", 0.1639, 0.1698, 0.0138], ["C", 0.337, 0.5031, 0.012], ["C", 0.5047, 0.8404, 0.0118], ["C", 0.5024, 0.3315, 0.012], ["C", 0.6677, 0.6637, 0.0136], ["C", 0.8329, 0.9971, 0.0136], ["C", 0.6712, 0.17, 0.0146], ["C", 0.8414, 0.5059, 0.015], ["C", 0.004, 0.8357, 0.014], ["C", 0.9993, 0.3332, 0.0127], ["Si", 0.1682, 0.6676, 0.0551], ["Si", 0.3325, 1.0, 0.055], ["Si", 0.1656, 0.1671, 0.0549], ["Si", 0.3339, 0.5005, 0.0543], ["Si", 0.5008, 0.8349, 0.0542], ["Si", 0.5003, 0.3328, 0.0544], ["Si", 0.6666, 0.6658, 0.0548], ["Si", 0.833, 0.9993, 0.0548], ["Si", 0.6677, 0.1671, 0.0552], ["Si", 0.835, 0.5011, 0.0554], ["Si", 0.0008, 0.8336, 0.0549], ["Si", 0.9994, 0.3327, 0.0544], ["C", 0.1667, 0.5, 0.0685], ["C", 0.3333, 0.8333, 0.0685], ["C", 0.1667, 1.0, 0.0685], ["C", 0.3333, 0.3333, 0.0685], ["C", 0.5, 0.6667, 0.0685], ["C", 0.5, 0.1667, 0.0685], ["C", 0.6667, 0.5, 0.0685], ["C", 0.8333, 0.8333, 0.0685], ["C", 0.6667, 1.0, 0.0685], ["C", 0.8333, 0.3333, 0.0685], ["C", 0.0, 0.6667, 0.0685], ["C", 0.0, 0.1667, 0.0685], ["Si", 0.1667, 0.5, 0.1098], ["Si", 0.3333, 0.8333, 0.1098], ["Si", 0.1667, 1.0, 0.1098], ["Si", 0.3333, 0.3333, 0.1098], ["Si", 0.5, 0.6667, 0.1098], ["Si", 0.5, 0.1667, 0.1098], ["Si", 0.6667, 0.5, 0.1098], ["Si", 0.8333, 0.8333, 0.1098], ["Si", 0.6667, 1.0, 0.1098], ["Si", 0.8333, 0.3333, 0.1098], ["Si", 0.0, 0.6667, 0.1098], ["Si", 0.0, 0.1667, 0.1098], ["C", 0.1667, 0.6667, 0.1236], ["C", 0.3333, 0.0, 0.1236], ["C", 0.1667, 0.1667, 0.1236], ["C", 0.3333, 0.5, 0.1236], ["C", 0.5, 0.8333, 0.1236], ["C", 0.5, 0.3333, 0.1236], ["C", 0.6667, 0.6667, 0.1236], ["C", 0.8333, 0.0, 0.1236], ["C", 0.6667, 0.1667, 0.1236], ["C", 0.8333, 0.5, 0.1236], ["C", 0.0, 0.8333, 0.1236], ["C", 0.0, 0.3333, 0.1236], ["Si", 0.1667, 0.6667, 0.1647], ["Si", 0.3333, 0.0, 0.1647], ["Si", 0.1667, 0.1667, 0.1647], ["Si", 0.3333, 0.5, 0.1647], ["Si", 0.5, 0.8333, 0.1647], ["Si", 0.5, 0.3333, 0.1647], ["Si", 0.6667, 0.6667, 0.1647], ["Si", 0.8333, 0.0, 0.1647], ["Si", 0.6667, 0.1667, 0.1647], ["Si", 0.8333, 0.5, 0.1647], ["Si", 0.0, 0.8333, 0.1647], ["Si", 0.0, 0.3333, 0.1647], ["C", 1.0, 0.5, 0.1783], ["C", 0.1667, 0.8333, 0.1783], ["C", 0.0, 0.0, 0.1783], ["C", 0.1667, 0.3333, 0.1783], ["C", 0.3333, 0.6667, 0.1783], ["C", 0.3333, 0.1667, 0.1783], ["C", 0.5, 0.5, 0.1783], ["C", 0.6667, 0.8333, 0.1783], ["C", 0.5, 1.0, 0.1783], ["C", 0.6667, 0.3333, 0.1783], ["C", 0.8333, 0.6667, 0.1783], ["C", 0.8333, 0.1667, 0.1783], ["Si", 1.0, 0.5, 0.2196], ["Si", 0.1667, 0.8333, 0.2196], ["Si", 0.0, 0.0, 0.2196], ["Si", 0.1667, 0.3333, 0.2196], ["Si", 0.3333, 0.6667, 0.2196], ["Si", 0.3333, 0.1667, 0.2196], ["Si", 0.5, 0.5, 0.2196], ["Si", 0.6667, 0.8333, 0.2196], ["Si", 0.5, 1.0, 0.2196], ["Si", 0.6667, 0.3333, 0.2196], ["Si", 0.8333, 0.6667, 0.2196], ["Si", 0.8333, 0.1667, 0.2196], ["C", 0.1667, 0.6667, 0.2334], ["C", 0.3333, 0.0, 0.2334], ["C", 0.1667, 0.1667, 0.2334], ["C", 0.3333, 0.5, 0.2334], ["C", 0.5, 0.8333, 0.2334], ["C", 0.5, 0.3333, 0.2334], ["C", 0.6667, 0.6667, 0.2334], ["C", 0.8333, 0.0, 0.2334], ["C", 0.6667, 0.1667, 0.2334], ["C", 0.8333, 0.5, 0.2334], ["C", 0.0, 0.8333, 0.2334], ["C", 0.0, 0.3333, 0.2334], ["H", 0.1667, 0.6667, 0.2567], ["H", 0.3333, 0.0, 0.2567], ["H", 0.1667, 0.1667, 0.2567], ["H", 0.3333, 0.5, 0.2567], ["H", 0.5, 0.8333, 0.2567], ["H", 0.5, 0.3333, 0.2567], ["H", 0.6667, 0.6667, 0.2567], ["H", 0.8333, 0.0, 0.2567], ["H", 0.6667, 0.1667, 0.2567], ["H", 0.8333, 0.5, 0.2567], ["H", 0.0, 0.8333, 0.2567], ["H", 0.0, 0.3333, 0.2567], ["O", 0.2634, 0.3562, 0.846], ["La", 0.1171, 0.4572, 0.869], ["La", 0.8821, 0.8526, 0.8737], ["O", 0.7108, 0.3559, 0.9661], ["Mg", 0.436, 0.4126, 0.8178], ["O", 0.6571, 0.8358, 0.6356], ["O", 0.7543, 0.6061, 0.7469], ["O", 0.6012, 0.3718, 0.6967], ["O", 0.6254, 0.9463, 0.7519], ["Mg", 0.0634, 0.2677, 0.7117], ["O", 0.3554, 0.2325, 0.8996], ["O", 0.0312, 0.5277, 0.9659], ["O", 0.4831, 0.4958, 0.6349], ["O", 0.2618, 0.6803, 0.8426], ["Mg", 0.8292, 0.4042, 0.808], ["La", 0.4924, 0.7361, 0.8597], ["O", 0.7942, 0.2378, 0.7847], ["La", 0.1488, 0.0813, 0.761], ["O", 0.8889, 0.6769, 0.8433], ["O", 0.518, 0.17, 0.7483], ["O", 0.9863, 0.9991, 0.6332], ["La", 0.3054, 0.9957, 0.882], ["O", 0.6704, 0.2408, 0.9019], ["La", 0.7337, 0.6606, 0.8017], ["Mg", 0.3287, 0.5373, 0.7189], ["O", 0.8218, 0.153, 0.6317], ["O", 0.665, 0.8068, 0.9637], ["O", 0.3441, 0.68, 0.9625], ["O", 0.5198, 0.9684, 0.691], ["La", 0.7309, 0.473, 0.8693], ["O", 0.1354, 0.9774, 0.8456], ["Mg", 0.1899, 0.6919, 0.9373], ["O", 0.854, 0.6705, 0.6333], ["O", 0.7542, 0.6482, 0.9038], ["O", 0.8417, 0.8494, 0.6862], ["Mg", 0.4923, 0.8504, 0.6535], ["La", 0.8091, 0.0272, 0.7909], ["O", 0.6416, 0.391, 0.815], ["O", 0.8766, 0.3709, 0.8477], ["O", 0.5544, 0.5399, 0.8528], ["O", 0.9713, 0.2235, 0.8962], ["La", 0.0751, 0.3868, 0.7725], ["La", 0.1163, 0.1593, 0.9282], ["O", 0.5038, 0.0302, 0.8459], ["La", 0.7415, 0.1309, 0.8673], ["O", 0.0433, 0.1875, 0.8025], ["La", 0.7465, 0.1825, 0.7269], ["La", 0.5646, 0.9135, 0.9361], ["O", 0.99, 0.5723, 0.7879], ["O", 0.947, 0.1366, 0.7455], ["O", 0.8988, 0.1653, 0.6862], ["Mg", 0.0095, 0.8329, 0.9463], ["Mg", 0.0066, 0.6387, 0.6482], ["O", 0.3396, 0.6716, 0.6346], ["La", 0.9947, 0.6957, 0.7425], ["La", 0.5082, 0.2526, 0.9398], ["O", 0.1708, 0.3462, 0.9626], ["La", 0.6718, 0.577, 0.6678], ["O", 0.5051, 0.4943, 0.9617], ["La", 0.1326, 0.7713, 0.8196], ["La", 0.4964, 0.1358, 0.7991], ["O", 0.072, 0.934, 0.9083], ["La", 0.5121, 0.1735, 0.6635], ["Mg", 0.3424, 0.5138, 0.9444], ["O", 0.1688, 0.8279, 0.9642], ["O", 0.3507, 0.5356, 0.9019], ["Mg", 0.6861, 0.6534, 0.9433], ["O", 0.8187, 0.1435, 0.9637], ["O", 0.2543, 0.9151, 0.7798], ["O", 0.997, 0.993, 0.9646], ["O", 0.9982, 0.4745, 0.6327], ["O", 0.4966, 0.0021, 0.6312], ["La", 0.0882, 0.9342, 0.6694], ["O", 0.3178, 0.145, 0.6355], ["O", 0.5284, 0.6078, 0.709], ["Mg", 0.3046, 0.4866, 0.6502], ["O", 0.3529, 0.8503, 0.9093], ["O", 0.1577, 0.8247, 0.6338], ["O", 0.1538, 0.3215, 0.6318], ["O", 0.3313, 0.2154, 0.7991], ["Mg", 0.174, 0.1656, 0.8289], ["Mg", 0.3903, 0.4074, 0.879], ["O", 0.1702, 0.9538, 0.7205], ["O", 0.0113, 0.6654, 0.69], ["O", 0.6738, 0.9062, 0.8909], ["O", 0.2416, 0.6536, 0.7326], ["O", 0.3021, 0.1604, 0.9647], ["O", 0.7257, 0.8587, 0.8312], ["O", 0.6669, 0.3501, 0.6337], ["O", 0.8451, 0.6731, 0.9653], ["O", 0.1871, 0.4459, 0.686], ["La", 0.8951, 0.3497, 0.9345], ["O", 0.2426, 0.3427, 0.739], ["Mg", 0.0957, 0.5485, 0.7015], ["Mg", 0.9856, 0.3031, 0.6521], ["La", 0.7276, 0.8167, 0.7283], ["O", 0.5092, 0.5468, 0.7847], ["O", 0.9684, 0.4009, 0.7296], ["Mg", 0.8264, 0.9989, 0.6561], ["La", 0.3833, 0.9068, 0.734], ["La", 0.5201, 0.4043, 0.7416], ["O", 0.9176, 0.8714, 0.7718], ["O", 0.0548, 0.553, 0.9064], ["O", 0.5013, 0.0449, 0.9653]]}, "definitions": "The barrier for holes is the channel's valence edge less the insulator's, and that for electrons is the insulator's conduction edge less the channel's. By our own rule, the glass's valence edge passes over one filled level for every 20 anions, which in oxides usually puts it 0.2 to 0.7 eV under the highest, and with nitrogen can put it further. Its conduction edge passes over up to as many empty levels that are spread over fewer than ten atoms.", "run_times": ["r²SCAN and HSE06 on the channel's crystal (8 atoms): 8 s on 16 vCPUs (Intel Xeon).", "melt, quench and vibrations of the glass with PET-MAD, 6 runs (99 atoms): 1,630 to 2,164 s each on 4 vCPUs (AMD EPYC).", "r²SCAN relaxation of the glass in the DFT code, 6 runs (99 atoms): 138 to 864 s each on 16 vCPUs (AMD EPYC, Intel Xeon).", "levels of the glass in the DFT code, once with HSE06 and twice with dielectric-dependent PBE0, 6 runs (99 atoms): 284 to 482 s each on 16 vCPUs (AMD EPYC, Intel Xeon).", "melt and quench of the insulator on the channel with PET-MAD, 10 runs (272 atoms): 748 to 1,595 s each on 16 vCPUs (AMD EPYC, Intel Xeon).", "r²SCAN relaxation of the stack in the DFT code, 10 runs (368 atoms): 247 to 835 s each on 16 vCPUs (AMD EPYC, Intel Xeon)."]}